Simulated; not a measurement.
{"title": "A matched pair for the selective deposition of Mo: MoO₂(acac)₂, with aniline as the inhibitor, on W(110) and on Si₃N₄", "precursor": "MoO₂(acac)₂ [bis(acetylacetonato)dioxomolybdenum]", "inhibitor": "aniline", "co-reactant": "H₂ [hydrogen]", "series": ["Selective deposition: each precursor, after aniline, on two surfaces. The first is bare W(110), and the second is amorphous Si₃N₄ with 4.3 NH₂ and 4.3 NH per nm²", "Selective deposition: MoO₂(acac)₂ [bis(acetylacetonato)dioxomolybdenum], after each inhibitor, on two surfaces. The first is bare W(110), and the second is amorphous Si₃N₄ with 4.3 NH₂ and 4.3 NH per nm²"], "method": "Plane-wave PAW DFT, on periodic slabs. Learned potentials quenched any glass and proposed the poses and paths, and r²SCAN+rVV10 refined the lowest, so it gives the structures, bond lengths and charges. The other functionals' energies are single points on those structures, with hybrids only where the slab has a gap. A lower pose or path may exist, and only a few sorts of first reaction were searched. On a layer those were up to three sorts at what is left of the surface, and one attack on the inhibitor.", "known_errors": "Such calculations failed our test of whether they predict a measured selectivity. A kinetic rule, which we fixed beforehand, turned their energies into a call of growth on one surface, on the other, or with no selectivity. It was right for 22 of 50 published cases (44%), where always saying “no selectivity” is right for 25. Of the 25 selective cases it got 6 and had 3 backwards, and it called 9 of the other 25 selective. Where all the functionals agreed it was right for 19 of 38. On 24 further cases it got 11, as does that same guess. This tests the slabs, the energies and that rule together, and says nothing of any one energy's accuracy. The simpler comparisons of rates that are given here weren't tested themselves, and neither they nor the methods' agreement should be read as a forecast of whether or where a film grows. Each surface is one small, ideal patch, which is taken to stay as it is. A rate is that of the most reactive site that was found, however scarce, so a face with few such sites can seem as reactive as one with many. Steps, grain boundaries, dirt, later reactions, the precursor's decomposition in the gas and the growth of nuclei are left out, so a ratio of first steps' rates isn't a film's selectivity. This method's transition states missed our check against measurements: r²SCAN+rVV10 put 18 of 19, mostly of small molecules on silicon and metals, lower against the gas than experiments do, and was off by 0.38 eV on average (76% of their mean size, or 3.7 decades in a rate at 250 °C), and rev-vdW-DF2 by 0.30 eV (59%). A second check judged r²SCAN+rVV10's mean errors by pass marks that we fixed beforehand. Its measurements are mostly of small molecules, and its desorptions mostly of weakly bound ones, near 200 K. The 55 free-energy barriers to desorption from metals were 22% off, mostly too high, which passes, but is no better than guessing one value for all (rev-vdW-DF2 was 30% off, mostly too low, and misses). Without Au and Ag r²SCAN+rVV10's error is 32%, which would miss. The 31 on bare oxides and graphite were 18% off, which passes (rev-vdW-DF2 was 29% off, and misses). The 20 prefactors of desorption were 1.5 decades off, mostly too high, which only just passes, but is no better than guessing one value for all. The 16 free-energy barriers to a first reaction on metals were 26% off, mostly too low, which misses (rev-vdW-DF2 was 26% off, mostly too low, and misses). The 14 free-energy barriers to a layer's decomposition on metals were 51% off, mostly too high, which misses, and is no better than guessing one value for all (rev-vdW-DF2 was 50% off, and misses). The worst was four times too high, in a perfect layer that left its fragments no free site, and 3 more layers gave no value. The 10 chances that a precursor reacts at a collision were 4.2 decades off, too high in 8, which misses, and is no better than guessing one value for all (rev-vdW-DF2 was 4.0 decades off, too high in 8, and misses). About half of those references are our estimates from the dose that saturates a face, whereas the calculation is for its best site. The 12 chances that H₂ or CH₄ reacts at a collision with a metal were 1.6 decades off, too high in 12, which passes (rev-vdW-DF2 was 1.0 decades off, too high in 10, and passes). The 43 full layers' densities were 27% off, which misses. On metals the outcome was right for 42 of 43 molecules that react on heating, and 18 of 27 that leave whole, which misses. Another 5 of its slowest cases hadn't ended. No rate was checked for a precursor of Mo, Ru or Hf, on a native oxide, or for any precursor on a layer. The Si₃N₄ slab isn't in its lowest form. The values here count from the slab as it was prepared, unless they say otherwise.", "definitions": "Energies are electronic ones, in eV, with no zero-point term. A binding energy, a top and a reaction energy count from the surface and the molecule apart, and are negative where they lie lower. A reaction's top is its highest saddle, or what stands in for one, and its products may lie higher still. Its barrier is that top above the whole molecule's bound state, as it's given. No barrier was searched between that state and the gas or a path's start, so the desorption barrier is taken as the binding's size. A reaction's values are those of the site where its path was followed, and its product may lie lower at another. A table of the fastest reaction's rates takes each method's own fastest at each temperature. But on a layer each reaction's way in from the gas was followed too, and gives the top where it's the harder step. A layer's loss counts from the intact layer, with any co-reactant apart. It's that of one of the better-held molecules, so a weaker one may go sooner, and the last ones later. A method that has no value for it is given r²SCAN+rVV10's in the fates. Those and the uptakes are a freshly dosed layer's, before any co-reactant. A star marks what is bound to the surface, and ·H a molecule or ligand that has taken up a hydrogen.", "rates": {"about": "Rates are by transition-state theory, from each named method's energies on r²SCAN+rVV10's structures, with a value for each temperature. The spread is the range of the methods' logarithms. rev-vdW-DF2 and optB88-vdW are close kin, so their agreement shows little. Gases are ideal, with their translation, rigid rotation, symmetry number and spin. Calculated vibrations are r²SCAN+rVV10's harmonic ones, of the whole molecule and of the surface's light atoms that it engages. A small imaginary one counts as real, and any under 50 cm⁻¹ is raised to that. Estimated vibrations come from a rule of ours, which turns a gas's rigid motions into soft vibrations and is fitted to calculated ones, so their prefactors are only typical ones. On 919 calculated states, most of them outside that fit, it misses the free energy's thermal part by 12% on average (about 13-fold in a rate at 280 °C), and by far more with bulky ligands, so it's shifted to match a like calculated state where there is one. For a bulky precursor that is bonded or reacting on an insulator's layer, that shift instead comes from fits of ours to how tightly its structure is held, made on about 4,000 calculated states. With each face left out in turn, they miss those states' thermal part by 5% on average (about threefold in a rate at 250 °C). They're less sure in the most crowded states, and at a top that is no saddle. On a conductor's layer the same fits are used, and are less sure, since they were made on insulators. They're corrected there by half of their mean miss on the clean face, for that precursor or else for others. Every site is taken to cover 0.2 nm², to match the calculated one, to ignore its neighbours and to trap each molecule that strikes it while it's empty. Desorption follows from that by detailed balance. “At once” marks a constant over kT/h, about 10¹³ s⁻¹, where this theory fails and no spread is given. A reaction's rate is how fast an unreacted site is converted for good, if that were its only reaction. A product can fall back until its by-product leaves, or until a further step uses it up, which is assumed to take a second. Only the time that a site spends unreacted is counted, so a rate can exceed that step's. A layer's group that leaves as a molecule counts as lost only once it's in the gas. An H atom that splits off an arriving molecule on a metal is assumed not to return. The rate includes the wait for a molecule, so it can't exceed the collisions, and methods that all reach that limit may still differ on the barrier. Tunnelling, other conformers and a weakly bound molecule's free gliding are left out, so the spread isn't the whole error. These are single steps on an ideal face, and not rates of growth.", "celsius": [150, 250, 350], "pressures_Pa": {"precursor": 10, "inhibitor": 100, "co-reactant": 100}}, "surfaces": {"W(110)": {"is": "bare W(110)", "work_function_eV": {"r²SCAN+rVV10": 4.99}}, "Si₃N₄": {"is": "amorphous Si₃N₄ with 4.3 NH₂ and 4.3 NH per nm²", "note": "This is one patch of 1.2 nm² of one glass, whose sites differ from each other and from other patches'. Its top has tetrahedra that share an edge, which may be unusually reactive.", "slab's_band_edges_from_the_vacuum_eV": {"r²SCAN+rVV10": {"highest_filled": -4.53, "lowest_empty": -0.76}, "HSE06-D3(BJ)": {"highest_filled": -5.15, "lowest_empty": -0.75}}}}, "precursor_on_the_clean_surfaces": {"W(110)": {"cell": "1.48 nm², 84 atoms before the gas, 3×3 k-points and 540 eV", "doubts": ["Some of these results are doubtful; see the notes after them."], "whole_molecule": {"held_by": "7 bonds between its O and the face's W, 3 bonds between its Mo and the face's W and 4 bonds between its C and the face's W", "shortest_distances_Å": {"its O to the face's W": 2.01, "its Mo to the face's W": 2.82, "its C to the face's W": 2.33}, "its_most_stretched_bond": "Mo–O, by 24%", "bader_charge_of_the_bound_molecule_e": -2.5, "binding_energy_eV": {"r²SCAN+rVV10": -6.31, "rev-vdW-DF2": -5.32, "optB88-vdW": -5.24, "spread": "1.07 eV (17%)"}, "vibrations": "calculated", "desorption": {"log10_prefactor_per_second_at_250_C": 21.8, "log10_rate_constant_per_second": {"r²SCAN+rVV10": [-53.7, -39.2, -29.4], "rev-vdW-DF2": [-41.9, -29.7, -21.5], "optB88-vdW": [-41.0, -28.9, -20.8], "spread": [12.7, 10.3, 8.6]}}}, "fastest_reaction_by_r²SCAN+rVV10_at_250_C": {"equation": "MoO₂(acac)₂ → C₁₀H₁₃MoO₆* + H*, by C–H scission", "sort": "scission of one of its C–H bonds", "lengths_at_its_top_Å": {"C–H, parting": 1.45}, "bader_charge_of_the_gas's_atoms_at_its_end_e": -3.41, "reaction_energy_eV": {"r²SCAN+rVV10": -7.36, "rev-vdW-DF2": -6.38, "optB88-vdW": -6.18, "spread": "1.18 eV (16%)"}, "vibrations": "calculated"}, "other_reactions": [{"equation": "MoO₂(acac)₂ → MoO(acac)₂* + O*", "doubts": ["Some of these results are doubtful; see the notes after them."], "r²SCAN+rVV10": {"reaction_energy_eV": -7.15}, "notes_on_the_results": {"doubts": ["One of its bonds parts where no saddle was located, so its saddle is that of another stage.", "Its saddle is very loose, or another motion's.", "Its reaction energy is that of a lower form of the product, to which no way was calculated."]}}, {"equation": "MoO₂(acac)₂ → MoO₂(acac)* + acac*", "doubts": ["Some of these results are doubtful; see the notes after them."], "r²SCAN+rVV10": {"reaction_energy_eV": -6.48}, "notes_on_the_results": {"doubts": ["At 250 °C its product mostly falls back.", "One of its bonds parts where no saddle was located, so its saddle is that of another stage.", "Its reaction energy is that of a lower form of the product, to which no way was calculated."]}}], "notes_on_the_results": {"doubts": ["The bound molecule has a bond far longer than in the gas (Mo–O, by 24%), so it's only loosely called whole."]}}, "Si₃N₄": {"cell": "2.33 nm², 210 atoms before the gas, 1×1 k-points and 540 eV", "doubts": ["Some of these results are doubtful; see the notes after them."], "whole_molecule": {"held_by": "1 hydrogen bond between its O and the face's H", "shortest_distances_Å": {"its O to the face's H": 2.16}, "bader_charge_of_the_bound_molecule_e": -0.04, "binding_energy_eV": {"r²SCAN+rVV10": -1.21, "rev-vdW-DF2": -1.01, "optB88-vdW": -1.36, "HSE06-D3(BJ)": -1.36, "spread": "0.35 eV (29%)"}, "vibrations": "calculated", "desorption": {"log10_prefactor_per_second_at_250_C": 19.5, "log10_rate_constant_per_second": {"r²SCAN+rVV10": [6.3, 8.9, 10.6], "rev-vdW-DF2": [8.6, 10.7, 12.1], "optB88-vdW": [4.5, 7.4, 9.3], "HSE06-D3(BJ)": [4.5, 7.4, 9.3], "spread": [4.1, 3.3, 2.8]}}}, "fastest_reaction_by_r²SCAN+rVV10_at_250_C": {"equation": "N–H* + MoO₂(acac)₂ → N–MoO₂(acac)* + Hacac", "doubts": ["Some of these results are doubtful; see the notes after them."], "sort": "exchange of its acac with the face's N–H", "lengths_at_its_top_Å": {"N–H, parting": 1.5, "H–O, forming": 1.1, "Mo–N, forming": 2.06}, "reaction_energy_with_the_by_product_in_the_gas_eV": {"r²SCAN+rVV10": -0.03, "rev-vdW-DF2": -0.05, "optB88-vdW": -0.16, "HSE06-D3(BJ)": -0.38, "ωB97M-V": -0.02, "spread": "0.36 eV"}, "the_same_with_the_product_settled_to_a_lower_form_which_the_rates_do_not_use_eV": {"r²SCAN+rVV10": -0.21, "rev-vdW-DF2": -0.21, "optB88-vdW": -0.33, "HSE06-D3(BJ)": -0.59, "ωB97M-V": -0.25, "spread": "0.38 eV (181%)"}, "desorption_barrier_of_the_by_product_eV": {"r²SCAN+rVV10": 0.81, "rev-vdW-DF2": 0.62, "optB88-vdW": 0.84, "HSE06-D3(BJ)": 0.69, "ωB97M-V": 0.86, "spread": "0.24 eV (30%)"}, "vibrations": "calculated", "log10_prefactor_per_second_at_250_C": 12.6, "notes_on_the_results": {"doubts": ["Another proposed path, which might be lower, came to nothing in DFT."]}}, "other_reactions": [{"equation": "N–H* + MoO₂(acac)₂ → N–MoO(OH)(acac)₂*", "doubts": ["Some of these results are doubtful; see the notes after them."], "r²SCAN+rVV10": {"reaction_energy_eV": -0.7}, "notes_on_the_results": {"doubts": ["At 250 °C its product mostly falls back.", "Its reaction energy is that of a lower form of the product, to which no way was calculated."]}}], "notes_on_the_results": {"doubts": ["D3's coefficients for Mo switch near these structures, by a step of about 0.13 eV for each such atom, so HSE06-D3(BJ)'s values are less sure."]}}}, "inhibitor_on_the_clean_surfaces": {"W(110)": {"cell": "1.13 nm², 64 atoms before the gas, 3×3 k-points and 510 eV", "whole_molecule": {"held_by": "10 bonds between its C and the face's W and 1 bond between its N and the face's W", "shortest_distances_Å": {"its C to the face's W": 2.19, "its N to the face's W": 2.28}, "its_most_stretched_bond": "C–C, by 6%", "bader_charge_of_the_bound_molecule_e": -1.12, "binding_energy_eV": {"r²SCAN+rVV10": -3.68, "rev-vdW-DF2": -3.2, "optB88-vdW": -2.91, "spread": "0.77 eV (21%)"}, "vibrations": "calculated", "desorption": {"log10_prefactor_per_second_at_250_C": 19.5, "log10_rate_constant_per_second": {"r²SCAN+rVV10": [-24.6, -16.1, -10.4], "rev-vdW-DF2": [-18.8, -11.5, -6.5], "optB88-vdW": [-15.3, -8.7, -4.2], "spread": [9.3, 7.4, 6.2]}}}, "fastest_reaction_by_r²SCAN+rVV10_at_250_C": {"equation": "aniline → NHPh* + H*, by N–H scission", "doubts": ["Some of these results are doubtful; see the notes after them."], "sort": "scission of its N–H bond", "lengths_at_its_top_Å": {"N–H, parting": 1.38}, "bader_charge_of_the_gas's_atoms_at_its_end_e": -1.82, "vibrations": "calculated", "log10_prefactor_per_second_at_250_C": 13.5, "notes_on_the_results": {"doubts": ["By r²SCAN+rVV10 at 250 °C its H could return within a second, so its rate holds only if that H is carried off.", "Its reaction energy is that of a lower form of the product, to which no way was calculated."]}}, "other_reactions": [{"equation": "aniline → C₆H₆N* + H*, by C–H scission"}]}, "Si₃N₄": {"cell": "1.16 nm², 105 atoms before the gas, 1×1 k-points and 510 eV", "whole_molecule": {"held_by": "1 hydrogen bond between its H and the face's N", "shortest_distances_Å": {"its H to the face's N": 2.11}, "bader_charge_of_the_bound_molecule_e": -0.02, "binding_energy_eV": {"r²SCAN+rVV10": -0.89, "rev-vdW-DF2": -0.82, "optB88-vdW": -0.97, "HSE06-D3(BJ)": -0.98, "ωB97M-V": -0.91, "spread": "0.16 eV (18%)"}, "vibrations": "calculated", "desorption": {"log10_prefactor_per_second_at_250_C": 17.1, "log10_rate_constant_per_second": {"r²SCAN+rVV10": [7.8, 9.6, 10.8], "rev-vdW-DF2": [8.7, 10.3, 11.4], "optB88-vdW": [6.8, 8.8, 10.1], "HSE06-D3(BJ)": [6.8, 8.8, 10.1], "ωB97M-V": [7.6, 9.4, 10.7], "spread": [1.9, 1.5, 1.3]}}}, "fastest_reaction_by_r²SCAN+rVV10_at_250_C": {"equation": "aniline → NHPh* + H*, by N–H scission, opening one of the face's Si–N bonds", "sort": "scission of its N–H bond", "lengths_at_its_top_Å": {"N–H, parting": 1.36, "N–Si, parting": 1.89, "H–N, forming": 1.26, "N–Si, forming": 2.05}, "bader_charge_of_the_gas's_atoms_at_its_end_e": -0.46, "vibrations": "calculated", "log10_prefactor_per_second_at_250_C": 11.9}, "other_reactions": [{"equation": "NH₂* + aniline → NHPh* + NH₃", "r²SCAN+rVV10": {"reaction_energy_with_the_by_product_in_the_gas_eV": -0.27}}]}}, "inhibitor_layers": {"W(110)": {"form": "a layer of C₆H₆N from aniline, held by N–W and C–W bonds (aniline → C₆H₆N* + ½ H₂)", "molecules_in_the_cell": 4, "molecules_per_nm2": 2.7, "height_Å": 3.5, "bonds_to_the_face": {"N–W": {"for_each_molecule": 2.0, "mean_Å": 2.21}, "C–W": {"for_each_molecule": 6.0, "mean_Å": 2.4}}, "share_of_the_face_hidden_from_above": 0.9, "widest_opening_from_above_Å": 1.9, "widest_opening_with_one_missing_Å": 4.2, "energy_of_adding_the_first_eV": {"r²SCAN+rVV10": -3.16, "rev-vdW-DF2": -2.84, "optB88-vdW": -2.62, "spread": "0.54 eV (17%)"}, "loss_by_H₂": {"equation": "C₆H₆N* + H₂ → aniline + H*", "doubts": ["Some of these results are doubtful; see the notes after them."], "note": "In r²SCAN+rVV10 its top is crossed far faster than this, and the rate is set by the escape of what leaves.", "reaction_energy_with_the_by_product_in_the_gas_eV": {"rev-vdW-DF2": 1.9, "optB88-vdW": 1.74}, "vibrations": "calculated", "notes_on_the_results": {"doubts": ["Its path passes through a minimum at -1.43 eV in r²SCAN+rVV10, and its rate includes the wait there, with another state's vibrations standing in for that minimum's.", "The layer is crowded, in that its weakest molecule gains 1.6 eV less than a lone one in r²SCAN+rVV10. Any one molecule's loss can relieve that, so a fast loss may only thin the layer."]}}}, "Si₃N₄": {"no_layer": "No layer was built, since by r²SCAN+rVV10 the whole molecule leaves within a second even at 100 °C, and no reaction that was found would leave a lasting product within an hour at 1 kPa and up to 400 °C."}}, "precursor_on_a_full_layer": {"W(110)": {"cell": "1.48 nm², with 136 atoms in the slab and its layer, 2×2 k-points and a cutoff of 540 eV", "not_searched": ["The clean face's reaction MoO₂(acac)₂ → MoO₂(acac)* + acac* wasn't searched here."], "whole_molecule": {"held_by": "bonding of its O to the face's W and hydrogen bonding of its O to an inhibitor's H", "shortest_distances_Å": {"its O to the face's W": 1.86}, "bader_charge_of_the_bound_molecule_e": -1.67, "binding_energy_eV": {"r²SCAN+rVV10": -3.11, "rev-vdW-DF2": -2.28, "optB88-vdW": -2.66, "spread": "0.83 eV (27%)"}, "vibrations": "estimated", "desorption": {"log10_prefactor_per_second_at_250_C": 21.8, "log10_rate_constant_per_second": {"r²SCAN+rVV10": [-14.8, -7.8, -3.1], "rev-vdW-DF2": [-4.9, 0.2, 3.7], "optB88-vdW": [-9.4, -3.4, 0.6], "spread": [9.9, 8.0, 6.8]}}}, "other_reactions": [{"equation": "MoO₂(acac)₂ → C₁₀H₁₃MoO₆* + H*, by C–H scission", "doubts": ["Some of these results are doubtful; see the notes after them."], "notes_on_the_results": {"doubts": ["Its product has a MoC₁₀H₁₃O₆ with no bond to the face or the layer. Whether that would stay wasn't calculated."]}}]}}, "precursor_on_a_layer_with_one_molecule_missing": {"W(110)": {"cell": "1.48 nm², with 123 atoms in the slab and its layer, 2×2 k-points and a cutoff of 540 eV", "not_searched": ["No further reaction was searched, since in the learned potential the precursor reacts freely with the face itself."], "whole_molecule": {"held_by": "bonding of its Mo to the face's W, bonding of its O to the face's W and hydrogen bonding of its O to an inhibitor's H", "shortest_distances_Å": {"its O to the face's W": 2.0, "its Mo to the face's W": 2.59}, "height_of_its_Mo_above_the_undisturbed_layer's_highest_heavy_atom_Å": -0.3, "bader_charge_of_the_bound_molecule_e": -2.4, "binding_energy_eV": {"r²SCAN+rVV10": -4.92, "rev-vdW-DF2": -4.32, "optB88-vdW": -4.53, "spread": "0.60 eV (12%)"}, "vibrations": "estimated", "desorption": {"log10_prefactor_per_second_at_250_C": 21.2, "log10_rate_constant_per_second": {"r²SCAN+rVV10": [-37.1, -26.0, -18.4], "rev-vdW-DF2": [-29.9, -20.1, -13.5], "optB88-vdW": [-32.5, -22.2, -15.3], "spread": [7.2, 5.9, 4.9]}}}, "fastest_reaction_by_r²SCAN+rVV10_at_250_C": {"equation": "MoO₂(acac)₂ → C₁₀H₁₃MoO₆* + H*, by C–H scission", "doubts": ["Some of these results are doubtful; see the notes after them."], "sort": "scission of one of its C–H bonds", "lengths_at_its_top_Å": {"C–H, parting": 1.43}, "reaction_energy_eV": {"r²SCAN+rVV10": -4.84, "rev-vdW-DF2": -4.13, "optB88-vdW": -4.27, "spread": "0.71 eV (15%)"}, "vibrations": "estimated", "log10_prefactor_per_second_at_250_C": 11.8, "notes_on_the_results": {"doubts": ["By r²SCAN+rVV10 at 250 °C its H could return within a second, so its rate holds only if that H is carried off."]}}}}, "comparison": {"about": "These are calculated steps on ideal slabs, and no forecast of whether or where a film grows, even where the methods agree. A rule that we built on such steps called 22 of 50 published cases of selective deposition rightly (44%), where always saying “no selectivity” gets 25. What follows comes from the same states as the rates above. The precursor's uptake is how often an empty site gains it for at least a second. Where the bound molecule stays that long, every collision is assumed to count, less any that a calculated saddle before that state turns back. Otherwise it's the collisions times the chance of its likeliest reaction that leaves its central atom there. It has a range where a product can fall back or carry that atom off, or where the whole molecule, if it ignored its neighbours, would fill most sites but leaves within a second, as the further step that uses that state up takes a second or no time. Where r²SCAN+rVV10 has a by-product leave within that second, its calculated exit is the further step, and gives no range. By our own criterion the inhibitor stays where a lone molecule takes the layer's form within 100 s at 100 Pa, and then can't return to the gas within a second. A form that loses an H to a metal, or an acidic one to a bare metallic nitride's N or a metal's adsorbed O (whose hop to the metal is assumed), stays instead unless it's over 0.2 eV uphill in free energy, with that H adsorbed or gone as H₂ at 0.1 Pa, and always where we lack the H's energy. The layer is then taken to be complete, unless heat removes one of its molecules, or takes one over the top of a scission on a metal (other than a β hydrogen's), within a second, which may only thin it, and the precursor then has no rate. Nor has it where a form that wouldn't last crosses such a top, or loses one of two fragments other than H, sooner than it returns to the gas. Otherwise, where no form stays the surface is taken to be clean, though a few molecules may still break there, and where only another form does, whose layer wasn't calculated, the precursor has no rate. A layer is full by our own cut-off on what a further molecule gains, and a missing molecule's site is as it was before the inhibitor came. Further bonds, cross-links and reactions of a molecule's leftover ligands are left out, and only a few sorts of loss were searched. A form that has given off a by-product is assumed not to return, though on a hydroxylated oxide it might, by taking a neighbouring OH's proton.", "the_inhibitor's_fate": {"W(110)": {"note": "These leave out its decomposition, which has no calculated rate.", "r²SCAN+rVV10": ["stays unless it decomposes", "stays unless it decomposes", "stays unless it decomposes"], "rev-vdW-DF2": ["stays unless it decomposes", "stays unless it decomposes", "stays unless it decomposes"], "optB88-vdW": ["stays unless it decomposes", "stays unless it decomposes", "stays unless it decomposes"]}, "Si₃N₄": {"r²SCAN+rVV10": ["reacts too slowly to stay", "reacts too slowly to stay", "reacts too slowly to stay"], "rev-vdW-DF2": ["reacts too slowly to stay", "reacts too slowly to stay", "reacts too slowly to stay"], "optB88-vdW": ["reacts too slowly to stay", "reacts too slowly to stay", "reacts too slowly to stay"], "HSE06-D3(BJ)": ["reacts too slowly to stay", "reacts too slowly to stay", "reacts too slowly to stay"], "ωB97M-V": ["reacts too slowly to stay", "reacts too slowly to stay", "reacts too slowly to stay"]}}, "log10_of_the_precursor's_uptake_on_W(110)_over_that_on_Si₃N₄": {"without the inhibitor": {"r²SCAN+rVV10": [1.2, 2.2, 3.0], "rev-vdW-DF2": [3.0, 3.8], "optB88-vdW": [0.1, 0.8]}}, "at_250_C": {"the inhibitor": "By r²SCAN+rVV10, on W(110) the inhibitor stays unless it decomposes, and on Si₃N₄ it reacts too slowly to stay. On W(110) no rate is given for the layer's loss by heat.", "without the inhibitor": "By r²SCAN+rVV10, on W(110) the precursor binds by 6.3 eV and stays, and is assumed to be taken up at every collision, which is an upper limit, as any barrier on its way in is left out. On W(110) its bound state already has a bond far longer than in the gas, and so is partly reacted. On Si₃N₄ the precursor is taken up by reacting (N–H* + MoO₂(acac)₂ → N–MoO₂(acac)* + Hacac), at about 10^2 s⁻¹. On Si₃N₄ that reaction may have an easier way than the one that is given, so the rate may be too low. Its calculated uptake is at least tenfold faster on W(110) by r²SCAN+rVV10 and rev-vdW-DF2, but within tenfold on the two by optB88-vdW. It's over 1 s⁻¹ on both by all 3 methods."}}, "run_times": {"about": "Measured hours of all the calculations that this pair draws on, most of which other records share. A card is a GPU.", "programs": ["dft", "dft", "PET-MAD-S 1.6.0", "dft-python", "simple-dftd3 1.7"], "r²SCAN+rVV10": {"core_hours": 4087.37}, "rev-vdW-DF2": {"core_hours": 248.02}, "optB88-vdW": {"core_hours": 342.4}, "HSE06-D3(BJ)": {"core_hours": 38.88, "card_hours": 0.05}, "ωB97M-V": {"core_hours": 241.35, "card_hours": 0.1}, "searches, and other runs": {"core_hours": 835.12, "card_hours": 0.33}}}